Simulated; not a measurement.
{"formula": "C4H6O6", "space_group": "P-1", "property": "band gap under pressure", "method": {"name": "r²SCAN+rVV10, from cells of slightly less and more volume with the shape and atoms relaxed, at 0 K", "program": "dft", "known_error": "In our tests of r²SCAN on nine mostly stiff crystals without moments, the gap's dE/d ln V was on average 1.0 eV from the measured one and its dE/dP 7 meV per GPa, though a soft crystal's error per GPa can be many times that."}, "notes": ["Its molecules, chains or layers are only weakly bound to one another, so the modulus, and any slope per GPa, is rough.", "The remaining notes are on the crystal's structure and ground state.", "In a crystal of molecules, the gap in r²SCAN+rVV10 was typically 35 to 45% narrower than by G₀W₀ in our tests."], "caution": "Some of these results are doubtful; see the notes after them.", "values": {"gap_slope_with_pressure_meV_per_GPa": -47.7, "gap_slope_with_log_volume_eV": 1.0, "least_direct_gap_slope_with_log_volume_eV": 0.53, "hydrostatic_bulk_modulus_GPa": 21.0}, "structure": {"cell": {"a": 4.773, "b": 6.306, "c": 9.016, "alpha": 75.2, "beta": 89.53, "gamma": 78.42}, "sites": [["C", "2i", 0.0582, 0.2965, 0.3068], ["C", "2i", 0.0678, 0.8147, 0.8048], ["C", "2i", 0.1758, 0.1017, 0.1028], ["C", "2i", 0.1824, 0.6071, 0.6037], ["H", "2i", 0.0888, 0.5766, 0.1553], ["H", "2i", 0.1421, 0.9617, 0.7354], ["H", "2i", 0.2053, 0.1642, 0.3889], ["H", "2i", 0.4542, 0.6251, 0.8559], ["H", "2i", 0.4667, 0.693, 0.4615], ["H", "2i", 0.4599, 0.1034, 0.8749], ["O", "2i", 0.1826, 0.1771, 0.9631], ["O", "2i", 0.213, 0.4566, 0.2319], ["O", "2i", 0.2545, 0.4058, 0.615], ["O", "2i", 0.2785, 0.6662, 0.9083], ["O", "2i", 0.3024, 0.7618, 0.5177], ["O", "2i", 0.3748, 0.9476, 0.1874]], "relaxed_in": "r²SCAN+rVV10", "starting_structure": "a measured one from the Crystallography Open Database"}, "ground_state": {"method": "r²SCAN+rVV10", "program": "dft", "energy_above_hull_meV_per_atom": 125, "band_gap_eV": 4.47, "magnetic_order": "none"}, "notes_on_the_results": {"notes": ["With 2% less and more volume (steps of 0.02 in ln V), and the shape and atoms relaxed, the pressure changes by +0.46 and −0.38 GPa, which is a bulk modulus of 21.0 GPa. Each 1% of volume changes a by 0.23%, b by 0.60% and c by 0.25%, and the angles too.", "The r²SCAN+rVV10 gap changes by −19 meV when squeezed and by +21 meV when stretched, so dE/d ln V is 1.00 eV and dE/dP is −47.7 meV per GPa.", "The least direct gap changes by −10 meV when squeezed and by +12 meV when stretched, so its dE/d ln V is 0.53 eV and its dE/dP is −25.2 meV per GPa.", "A slope of under 1 eV in the volume is within the method's error, so even its sign is unsure.", "The remaining notes are on the crystal's structure and ground state.", "Its volume ends 7% smaller than in the measured structure from which it began. The calculation leaves out thermal and zero-point expansion."]}, "run_times": {"this_property": ["r²SCAN+rVV10 relaxation in a fixed cell, 9 runs (32 atoms, 160 k-points): from 17 s (1 step) to 98 s (7 steps) on 16 vCPUs, summing to 5.9 min.", "r²SCAN+rVV10 single point with band energies, 3 runs (32 atoms, 40 k-points, bands at 72 k-points): 8 to 20 s each on 16 vCPUs, summing to 38 s.", "Together these used 1.7 vCPU-hours."]}}